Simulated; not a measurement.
{"formula": "LaSi2", "space_group": "I4_1/amd", "property": "the gap and the moments in HISS, a hybrid with two range separations", "method": {"name": "a middle-range hybrid, starting from the crystal as relaxed in r²SCAN", "program": "dft", "run_in": "HISS", "in_general": "HISS has exact exchange only at middle range (Lucero et al., 2012). Spin–orbit coupling and zero-point motion are left out. Allowing for those, in our tests it usually beat HSE06 in main-group semiconductors above 1.5 eV (tetrahedral ones mostly within 0.3), copper and silver halides, and wide-gap ionic crystals, though there it stays too narrow. Narrower gaps were too wide, and transition-metal oxides' by up to 3 eV. The DFT code gives the levels and the moments, and our own scripts find the band edges among them.", "caveats": ["The authors of HISS fitted its three parameters partly to the band gaps of a small set of solids, and this crystal may have been among them."]}, "notes": ["The DFT code calculated the crystal as relaxed in r²SCAN, with no atom moved, in HISS, which has exact exchange only at middle range, on PBE: at most 36%, where two electrons are 0.8 Å apart, and none where they meet or are far apart.", "The ground state has no moments and none were allowed here, so a gap that needs them would be missed."], "values": {"band_gap_by_HISS_in_eV": 0, "excess_of_the_least_direct_gap_over_the_band_gap_by_HISS_in_eV": null}, "structure": {"origin_choice": 2, "cell": {"a": 4.381, "c": 13.667}, "sites": [["La", "4a", 0, 0.75, 0.125], ["Si", "8e", 0, 0.25, 0.2897]], "relaxed_in": "r²SCAN", "starting_structure": "a calculated one from the Materials Project"}, "notes_on_the_results": {"notes": ["Band gap (HISS): none.", "Band gap (r²SCAN): none, so it is a metal. The density of states at the Fermi level, averaged over about 0.1 eV, is 0.44 per eV per atom."]}, "run_times": {"this_calculation": ["HISS single point with band energies (6 atoms, 147 k-points, bands at 11 k-points): 5.1 min on 16 vCPUs (Intel Xeon)."]}}